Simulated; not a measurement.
{"material": "amorphous B₅₁P₂₁Zr₁₈Li₁₀ oxide", "family": "silicate glasses and oxynitrides", "design": {"base": "B", "second": "Li", "second_percent": 10, "third": "P", "third_percent": 21, "fourth": "Zr", "fourth_percent": 18, "nitrogen": 0}, "nominal_atomic_percent": {"B": 18.89, "Li": 3.7, "O": 62.96, "P": 7.78, "Zr": 6.67}, "method": "One cell of this glass, which learned potentials quenched from the melt and DFT then relaxed. One cell's values scatter about the glass's. Springs kept the hot anions from pairing. So fast a quench leaves more disorder than a real glass has, and the composition may really crystallise or unmix. VASP then calculated the cells in r²SCAN+rVV10 at one k-point, without spin. A cell counts as relaxed if no force is over 0.15 eV/Å. A learned potential proposes how the ions follow a strain or a field, and directions in which it slides are pinned. That can leave one cell's modulus a fifth too high. The moduli are Voigt's averages, an upper bound. Neighbours are counted within 1.32 times the cation's usual distance to its three nearest anions, and their means are over the cations. The mean bond length averages each kind of bond's median. The formation energy is from the elements' crystals and molecules, whose runs had their own cutoff and k-meshes, with no correction. The electrons' responses are plain r²SCAN's. The spectrum is of independent electrons on a finer mesh, with the empty bands raised by HSE06's shift. Tauc's line is fitted where α is 30,000 to 200,000 per cm, and no gap is given where it ends well below the cells' lowest transitions. The index is at 633 nm, from ε∞ in a finite field, with that spectrum's dispersion.", "check_against_measurements": {"summary": "Against measurements on dense films and bulk glasses of oxides and oxynitrides, this method's mean error, and its root-mean-square error in a change, were: density 1% low and 5% (45 cases); Young's modulus 18% low and 21% (29 cases); index 1% high and 3% (34 cases); dielectric constant κ 3% low and 37% (76 cases); Tauc gap 13% low and 23% (31 cases, and 1 with no value). Over amorphous materials of all sorts, they were 1% high and 2% for 50 bond lengths, and 1% high and 13% for 53 coordination numbers. No formation energy or thermal conductivity was compared.", "properties": {"density": {"bar": "met", "least_change_taken_as_resolved": "12%"}, "Young's modulus": {"bar": "missed, with an error in a change of 21% (23% among films), against a bar of 11% and 64% for predicting no change", "least_change_taken_as_resolved": "26%"}, "refractive index": {"bar": "missed, with an error in a change of 4.1% among films, against a bar of 3.5% and 19% for predicting no change", "least_change_taken_as_resolved": "7%"}, "dielectric constant κ": {"bar": "missed, with an error in a change of 37% (45% among films), against a bar of 15% and 90% for predicting no change", "least_change_taken_as_resolved": "57%"}, "Tauc gap": {"bar": "missed, with an error in a change of 23%, against a bar of 9% and 39% for predicting no change", "least_change_taken_as_resolved": "26%"}, "mean bond length": {"bar": "missed, with an error in a change of 2.7% among films, against a bar of 2% and 22% for predicting no change", "least_change_taken_as_resolved": "4%"}, "mean coordination number": {"bar": "missed, with an error in a change of 13% (15% among films), against a bar of 10% and 69% for predicting no change", "least_change_taken_as_resolved": "17%"}}}, "atoms_in_the_cell": {"B": 18, "Li": 4, "O": 61, "P": 8, "Zr": 6}, "density_g_per_cm3": 2.841, "youngs_modulus_gpa": 60.3, "mean_coordination": 3.889, "mean_bond_length_angstrom": 1.662, "formation_energy_ev_per_atom": -2.709, "static_dielectric_constant": 6.644, "refractive_index": 1.65, "tauc_gap_ev": 6.052, "bulk_modulus_gpa": 45.685, "shear_modulus_gpa": 23.554, "electronic_dielectric_constant": 2.676, "hse06_gap_between_levels_at_gamma_ev": 5.394, "failures": [], "structure_from_the_learned_potential": {"cubic_cell_side_angstrom": 10.508, "positions_angstrom": {"B": [[7.173, 0.444, 2.448], [9.382, 8.81, 5.745], [8.873, 3.728, 9.216], [6.784, 1.01, 0.174], [2.165, 0.798, 6.895], [9.669, 8.993, 9.249], [2.68, 3.572, 8.39], [5.075, 6.962, 10.117], [6.508, 5.996, 1.873], [2.19, 4.092, 6.001], [0.108, 0.473, 5.748], [6.627, 2.653, 6.066], [5.467, 3.675, 1.865], [6.885, 2.701, 8.636], [2.464, 8.948, 0.063], [3.314, 7.206, 1.585], [4.347, 10.27, 7.393], [10.425, 2.27, 1.926]], "Li": [[0.258, 4.576, 7.594], [5.737, 5.659, 4.738], [8.525, 8.43, 1.162], [2.669, 0.16, 4.208]], "O": [[7.735, 6.691, 7.632], [7.488, 6.434, 5.219], [9.674, 10.331, 9.415], [9.422, 4.936, 9.632], [4.692, 0.036, 8.703], [3.252, 6.814, 2.871], [10.127, 9.028, 1.705], [9.553, 4.943, 3.681], [4.916, 9.162, 6.834], [9.589, 7.483, 6.166], [7.305, 6.728, 1.025], [1.913, 7.257, 6.993], [2.469, 1.87, 0.292], [7.449, 9.657, 2.417], [8.205, 9.149, 5.225], [9.677, 1.402, 5.704], [6.141, 4.722, 1.4], [0.12, 5.991, 1.687], [1.585, 10.224, 2.838], [10.173, 2.433, 3.205], [8.75, 8.095, 9.746], [5.711, 5.985, 9.486], [8.936, 7.251, 3.011], [3.775, 9.66, 0.351], [3.522, 0.57, 6.733], [6.484, 2.394, 7.404], [4.693, 2.861, 1.024], [5.468, 2.23, 5.389], [0.889, 3.717, 5.969], [6.164, 10.26, 0.141], [5.362, 8.243, 9.518], [1.432, 9.957, 0.26], [2.713, 4.357, 0.8], [2.995, 3.738, 7.089], [5.561, 9.071, 4.432], [3.772, 3.342, 9.254], [9.255, 5.057, 6.494], [6.158, 6.466, 3.073], [7.515, 3.913, 8.957], [6.648, 1.067, 3.579], [4.402, 6.861, 0.775], [0.653, 6.833, 3.986], [0.102, 3.175, 0.905], [5.571, 3.308, 3.188], [3.127, 8.896, 5.011], [2.297, 7.901, 1.001], [0.183, 8.446, 8.42], [4.57, 7.023, 5.543], [10.493, 0.97, 1.323], [6.696, 1.795, 9.619], [1.26, 6.344, 9.231], [1.481, 0.825, 5.719], [7.348, 1.316, 1.361], [1.424, 3.659, 8.936], [2.544, 8.496, 9.146], [2.742, 4.898, 5.064], [7.626, 3.217, 5.416], [1.592, 0.946, 8.102], [10.455, 9.624, 5.868], [4.091, 1.244, 3.533], [9.49, 2.581, 8.984]], "P": [[1.484, 7.618, 8.388], [4.556, 8.546, 5.42], [3.354, 3.074, 0.246], [8.498, 6.372, 6.352], [10.062, 6.242, 3.105], [5.355, 1.89, 3.883], [4.957, 9.658, 9.931], [0.678, 10.04, 1.698]], "Zr": [[7.279, 8.12, 3.79], [7.72, 6.288, 9.586], [0.833, 4.942, 0.164], [9.629, 3.305, 4.989], [2.502, 6.835, 4.724], [0.509, 1.395, 9.7]]}}, "structure_relaxed_by_dft": {"cubic_cell_side_angstrom": 10.523, "positions_angstrom": {"B": [[7.013, 0.357, 2.402], [9.584, 8.747, 5.588], [8.793, 3.714, 9.255], [6.435, 0.931, 0.216], [2.261, 0.894, 6.808], [9.768, 9.303, 9.256], [2.812, 3.823, 8.344], [5.267, 7.112, 10.191], [6.614, 6.076, 1.949], [2.198, 4.156, 5.963], [0.289, 0.385, 5.515], [6.823, 2.519, 6.013], [5.559, 3.773, 1.857], [6.965, 2.313, 8.629], [2.114, 8.451, 0.151], [3.371, 6.873, 1.497], [4.13, 10.174, 7.631], [0.23, 2.322, 1.787]], "Li": [[0.125, 4.252, 7.611], [5.796, 5.667, 4.86], [8.539, 8.658, 1.352], [2.798, 0.092, 4.129]], "O": [[8.226, 6.744, 7.734], [7.495, 6.463, 5.388], [9.891, 0.111, 9.421], [9.226, 4.912, 9.799], [4.092, 10.428, 8.99], [3.377, 6.818, 2.831], [9.723, 9.763, 2.23], [9.555, 5.001, 3.675], [4.645, 8.979, 7.193], [9.781, 7.378, 5.921], [7.391, 6.851, 1.123], [1.793, 7.317, 6.934], [2.674, 1.962, 0.069], [7.092, 9.55, 2.42], [8.354, 9.153, 5.272], [9.85, 1.296, 5.448], [6.27, 4.811, 1.437], [10.286, 6.027, 1.526], [1.685, 9.961, 2.838], [10.472, 2.526, 3.056], [8.874, 8.477, 9.911], [6.042, 6.353, 9.422], [8.949, 7.368, 3.106], [3.31, 9.26, 0.591], [3.617, 0.555, 6.788], [6.809, 2.111, 7.313], [4.781, 3.019, 0.961], [5.568, 2.291, 5.379], [0.958, 3.608, 5.962], [5.282, 0.182, 0.582], [5.391, 8.522, 9.92], [0.949, 9.191, 0.539], [2.723, 4.42, 0.791], [3.081, 3.926, 7.03], [5.69, 9.086, 4.937], [3.906, 3.637, 9.222], [9.328, 4.975, 6.406], [6.223, 6.491, 3.169], [7.445, 3.483, 9.183], [6.594, 1.072, 3.521], [4.506, 6.73, 0.721], [0.743, 6.833, 3.669], [0.249, 3.22, 0.723], [5.623, 3.355, 3.169], [3.21, 8.892, 5.067], [2.177, 7.096, 0.756], [0.052, 8.708, 8.222], [4.522, 6.957, 5.671], [0.548, 1.035, 1.213], [6.553, 1.296, 9.458], [0.652, 6.442, 9.017], [1.648, 0.788, 5.598], [7.278, 1.126, 1.25], [1.563, 3.917, 8.912], [2.267, 8.318, 9.206], [2.624, 4.993, 4.985], [7.799, 3.069, 5.311], [1.634, 1.194, 7.959], [0.172, 9.53, 5.566], [4.066, 1.377, 3.571], [9.682, 2.83, 8.736]], "P": [[1.206, 7.667, 8.259], [4.544, 8.479, 5.693], [3.463, 3.229, 0.162], [8.676, 6.34, 6.338], [9.999, 6.282, 3.022], [5.369, 1.961, 3.885], [4.484, 9.699, 10.28], [0.596, 10.039, 1.848]], "Zr": [[7.251, 8.169, 3.941], [8.019, 6.621, 9.718], [0.88, 5.167, 0.106], [9.773, 3.246, 4.86], [2.48, 6.92, 4.633], [0.621, 1.693, 9.585]]}}, "run_times": ["melt and quench on the learned potential PET-MAD-S 1.6 (with VASP's single points, to correct its pressure), 6 runs (97 to 101 atoms): 6,426 to 9,537 s each on 4 vCPUs (AMD EPYC).", "r²SCAN+rVV10 relaxation in VASP, 6 runs (97 to 101 atoms): 265 to 889 s each on 16 vCPUs (AMD EPYC, Intel Xeon).", "r²SCAN response to a field in VASP, 4 runs (97 to 101 atoms): 746 to 2,139 s each on 16 vCPUs (AMD EPYC, Intel Xeon).", "r²SCAN+rVV10 force constants in VASP, 4 runs (97 to 101 atoms): 485 to 593 s each on 16 vCPUs (AMD EPYC).", "r²SCAN+rVV10 elastic constants in VASP, 6 runs (97 to 101 atoms): 627 to 1,314 s each on 16 vCPUs (AMD EPYC).", "HSE06 levels in VASP, 4 runs (97 to 101 atoms): 131 to 209 s each on 16 vCPUs (AMD EPYC, Intel Xeon).", "r²SCAN optical spectrum in VASP, 4 runs (97 to 101 atoms): 459 to 888 s each on 16 vCPUs (AMD EPYC, Intel Xeon).", "r²SCAN response to a field in VASP (again, by damped steps, as the Born charges had missed their sum rule) (97 atoms): 983 s on 16 vCPUs (Intel Xeon)."]}